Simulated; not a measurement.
{"formula": "Ta5WAs2", "space_group": "Immm", "property": "orbital make-up of the electronic states", "method": {"name": "r²SCAN, with Löwdin's projections of the states", "program": "our DFT code", "known_error": "In our tests on 61 crystals, our DFT code and VASP agreed within 0.05 eV on a centre and 1 point on a share nine times in ten, but another choice of orbitals often changes a share by 10 to 60% of itself, and typically moves a centre by 0.1 eV, or by 0.3 for an early metal's d and 0.7 for a metal's p."}, "notes": ["Our DFT code projects the states on free atoms' orbitals, made orthogonal by Löwdin's method, and our own script averages over energy, so counts and shares are approximate.", "A shell's centre is the mean energy of the middle 80% of its filled states, over all its element's atoms, and its marks are the means around their 10% and 90% points. Its count includes its share of the bonds, so a formally empty shell has one too.", "Energies are from the Fermi level, and states are counted down to −17 eV. A shell may have gaps between its marks, so its centre is a mean and needn't be a level. Weight in a distant band can pull a mark far out, and the centre too.", "Densities of states are of both spins, and are converged to about 5%, except beside narrow peaks and in dips. Those at the Fermi level are averaged over about 0.1 eV, so beside a steep edge they take in its tail.", "The rest of the states lies in shells that aren't named, such as most elements' outer s, or in no orbital, as between the atoms. Most metals' empty p shells aren't projected on, so their neighbours' counts and shares take in part of that weight.", "These states are calculated without spin–orbit coupling, which would split Ta 5d and W 5d."], "structure": {"cell": {"a": 3.315, "b": 6.607, "c": 12.9}, "sites": [["Ta", "2a", 0, 0, 0], ["Ta", "8l", 0, 0.2369, 0.376], ["W", "2d", 0.5, 0, 0.5], ["As", "4i", 0, 0, 0.212]], "relaxed_in": "r²SCAN", "starting_structure": "a calculated one from the Alexandria database"}, "values": {"filled_shells": {"Ta 5d": {"electrons_per_atom": 4.0, "centre_eV": -2.41, "lower_mark_eV": -5.6, "upper_mark_eV": -0.5}, "W 5d": {"electrons_per_atom": 4.9, "centre_eV": -2.25, "lower_mark_eV": -4.0, "upper_mark_eV": -0.9}, "As 4s": {"electrons_per_atom": 1.5, "centre_eV": -12.25, "lower_mark_eV": -13.1, "upper_mark_eV": -7.7}, "As 4p": {"electrons_per_atom": 3.7, "centre_eV": -4.41, "lower_mark_eV": -6.4, "upper_mark_eV": -1.7}}, "states_at_the_fermi_level_per_eV_per_atom": 0.63, "mean_states_per_eV_per_atom_in_ranges_from_the_fermi_level": {"−1.5 to 0 eV": 0.74, "−0.3 to 0 eV": 0.66, "0 to 0.3 eV": 0.58, "0 to 1.5 eV": 0.49}, "shares_at_the_fermi_level_percent": {"Ta 5d": 78, "W 5d": 7, "As 4p": 4, "As 4s": 1, "the rest": 10}, "states_at_the_fermi_level_per_eV_per_atom_of_its_element": {"Ta 5d": 0.78, "W 5d": 0.37, "As 4s": 0.017, "As 4p": 0.098}}, "ground_state": {"method": "r²SCAN", "program": "our DFT code", "energy_above_hull_meV_per_atom": 99, "magnetic_order": "none"}, "notes_on_the_results": {"notes": ["Within 1.5 eV of the Fermi level the density of states, per eV and atom and averaged over about 0.1 eV, is highest (1.03) at −1.40 eV. It stays above half of that from −2.98 to +0.23 eV, which reaches beyond those 1.5 eV. Within 1.5 eV of the Fermi level it is lowest (0.35) at +0.55 eV."]}, "run_times": {"this_property": ["Our DFT code, r²SCAN single point with density of states (8 atoms, 11×11×11 k-mesh, 20×20×20 k-mesh for the density of states): 70 s on 16 vCPUs (Intel Xeon)."]}}